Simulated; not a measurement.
{"formula": "SrAuSb", "space_group": "P6_3/mmc", "property": "band gap", "method": {"name": "HSE06, without phonons or spin–orbit coupling, but for the values that name the coupling", "program": "dft", "known_error": "In our tests HSE06 closed several narrow gaps, of up to 0.3 eV, and an optical one of 0.75 eV. A zero can also be false where the real crystal has a lower symmetry."}, "caution": "The crystal's structure or ground state is in some doubt; see the notes after the results.", "structure": {"cell": {"a": 4.7, "c": 8.681}, "sites": [["Sr", "2a", 0, 0, 0], ["Au", "2c", "1/3", "2/3", 0.25], ["Sb", "2d", "1/3", "2/3", 0.75]], "relaxed_in": "r²SCAN+rVV10", "starting_structure": "a calculated one from the Open Quantum Materials Database"}, "values": {"band_gap_eV": 0.0, "band_gap_with_spin_orbit_eV": 0.0}, "ground_state": {"method": "r²SCAN+rVV10", "program": "dft", "energy_above_hull_meV_per_atom": 0, "band_gap_eV": 0.0, "band_gap_with_spin_orbit_eV": 0.0, "magnetic_order": "none"}, "notes_on_the_results": {"notes": ["The valence and conduction bands overlap, by at least 0.16 eV.", "When HSE06 is made self-consistent with spin–orbit coupling, any gap is still under 0.05 eV.", "The remaining notes are on the crystal's structure and ground state.", "Learned potentials relaxed some other structures of this formula and put them higher, and DFT didn't calculate them, so one may still be lower."]}, "run_times": {"this_property": ["HSE06 single point with band energies (6 atoms, 108 k-points, bands at 3 k-points): 22 s on 16 vCPUs (AMD EPYC).", "HSE06+SOC single point with band energies (6 atoms, 108 k-points, bands at 3 k-points): 2.8 min on 16 vCPUs (AMD EPYC).", "Together these used 51 vCPU-minutes."]}}